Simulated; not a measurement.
{"series": "Capture at the (+2/+1) level of Mn on a cation's site, in several hosts", "what_changes": "the host", "about": "These values are gathered from the members' own records, and the series may have further members that aren't given here. A pair of members is compared in the methods that have both. The methods disagree on it if two put it in opposite orders, each by more than any stated margin, and it's otherwise too close to tell if one is within that margin. Signs are counted likewise. A percentage is null where the mean size is within the margin. Agreement between methods doesn't show that they're right.", "quantities": [{"quantity": "the level above the valence band, in eV", "methods_and_checks": ["DFT, in supercells of 120 to 224 sites, with the screened hybrid HSE06, r²SCAN with 1/ε∞ of exact exchange (DD-r²SCAN), the middle-range hybrid HISS and plain r²SCAN. Each has its own band edges and its own curves, along the line between the two charges' minima. A small v is a vacancy. HSE06's levels passed their lab check, missing 55 measured ones, mostly in Si, Ge and GaN, by 0.13 eV on average (10% of the gap), while HISS's and r²SCAN's failed it. HSE06's differences within a host missed by 0.14 eV, nearly their own mean size, its only three in oxides were about 0.4 eV too shallow, and no gate oxide or silicon nitride was checked."], "members": [{"member": "Mn_Zn in wurtzite ZnO", "note": "It's outside the gap in r²SCAN.", "DD-r²SCAN": 0.41, "HISS": 0.25, "r²SCAN": -0.16}, {"member": "Mn_Ga in crystalline InGaZnO₄, with Ga and Zn ordered in rows", "note": "It's outside the gap in r²SCAN.", "HSE06": 0.25, "DD-r²SCAN": 0.46, "HISS": 0.34}, {"member": "Mn_Ga in wurtzite GaN", "HSE06": 0.46, "DD-r²SCAN": 0.59, "HISS": 0.43, "r²SCAN": 0.39}, {"member": "Mn_La in hexagonal La₂O₃", "note": "+1 is never the stable charge. Its own record has further notes.", "HSE06": 1.54, "DD-r²SCAN": 1.73, "HISS": 1.64, "r²SCAN": 1.26}, {"member": "Mn_Zr in monoclinic ZrO₂", "note": "Its own record has further notes. It's outside the gap in r²SCAN.", "HSE06": 0.42, "DD-r²SCAN": 0.9}, {"member": "Mn_Al in wurtzite AlN", "HSE06": 0.72, "DD-r²SCAN": 0.97, "HISS": 0.82, "r²SCAN": 0.6}, {"member": "Mn_Y in bixbyite Y₂O₃", "note": "It lies on site 1 of Y's 2 kinds (6 O at a mean 2.28 Å in the crystal). Its own record has further notes.", "HSE06": 0.22, "DD-r²SCAN": 0.85, "HISS": 0.6}, {"member": "Mn_Hf in monoclinic HfO₂", "note": "Its own record has further notes.", "HSE06": 0.28, "DD-r²SCAN": 0.78, "HISS": 0.81}, {"member": "Mn_B in cubic BN", "HSE06": 0.32, "DD-r²SCAN": 0.78, "HISS": 0.4}, {"member": "Mn_Mg in rock-salt MgO", "note": "Its own record has further notes.", "HSE06": 1.64, "DD-r²SCAN": 2.24, "HISS": 1.85, "r²SCAN": 1.41}, {"member": "Mn_Hf in hafnon, HfSiO₄", "note": "Its own record has further notes. It's outside the gap in r²SCAN.", "HSE06": 0.28, "DD-r²SCAN": 0.94, "HISS": 0.69, "r²SCAN": -0.51}]}, {"quantity": "the mean of the two charges' relaxation energies, in eV", "methods_and_checks": ["DFT, in supercells of 120 to 224 sites, with the screened hybrid HSE06, r²SCAN with 1/ε∞ of exact exchange (DD-r²SCAN), the middle-range hybrid HISS and plain r²SCAN. Each has its own band edges and its own curves, along the line between the two charges' minima. A small v is a vacancy. These missed their lab check: 20 in HSE06, mostly in GaN, were too large by 0.17 eV on average (53% of their mean), as an offset and not a factor, though changes within a host were good to 28%."], "members": [{"member": "Mn_Zn in wurtzite ZnO", "note": "HSE06's, DD-r²SCAN's, HISS's and r²SCAN's rest on an extended curve.", "HSE06": 1.09, "DD-r²SCAN": 1.14, "HISS": 1.27, "r²SCAN": 0.85}, {"member": "Mn_Ga in crystalline InGaZnO₄, with Ga and Zn ordered in rows", "note": "HSE06's, DD-r²SCAN's, HISS's and r²SCAN's rest on an extended curve.", "HSE06": 1.17, "DD-r²SCAN": 1.18, "HISS": 1.32, "r²SCAN": 0.93}, {"member": "Mn_Ga in wurtzite GaN", "HSE06": 0.7, "DD-r²SCAN": 0.69, "HISS": 0.73, "r²SCAN": 0.62}, {"member": "Mn_La in hexagonal La₂O₃", "note": "+1 is never the stable charge. Its own record has further notes.", "HSE06": 1.5, "DD-r²SCAN": 1.52, "HISS": 1.6, "r²SCAN": 1.29}, {"member": "Mn_Zr in monoclinic ZrO₂", "note": "Its own record has further notes. r²SCAN's rests on an extended curve.", "HSE06": 0.96, "r²SCAN": 0.65}, {"member": "Mn_Al in wurtzite AlN", "HISS": 0.87, "r²SCAN": 0.76}, {"member": "Mn_Y in bixbyite Y₂O₃", "note": "It lies on site 1 of Y's 2 kinds (6 O at a mean 2.28 Å in the crystal). Its own record has further notes. HSE06's and DD-r²SCAN's rest on an extended curve. In HSE06 and DD-r²SCAN Mn_Y(+1) changes its electronic state on the way to the conduction band, probably as its remaining hole hops to the carrier's atom.", "DD-r²SCAN": 1.37, "HISS": 1.31}, {"member": "Mn_Hf in monoclinic HfO₂", "note": "Its own record has further notes. HSE06's and DD-r²SCAN's rest on an extended curve.", "HSE06": 0.95, "DD-r²SCAN": 1.11}, {"member": "Mn_B in cubic BN", "HSE06": 0.35, "DD-r²SCAN": 0.36, "HISS": 0.38, "r²SCAN": 0.33}, {"member": "Mn_Mg in rock-salt MgO", "note": "Its own record has further notes.", "HSE06": 1.59, "DD-r²SCAN": 1.69, "HISS": 1.72, "r²SCAN": 1.48}, {"member": "Mn_Hf in hafnon, HfSiO₄", "note": "Its own record has further notes. HSE06's, DD-r²SCAN's, HISS's and r²SCAN's rest on an extended curve.", "HSE06": 1.48, "DD-r²SCAN": 1.71, "HISS": 1.79}]}, {"quantity": "the classical barrier to capturing an electron, in eV, where the level is in the gap and the curves give one under 2.5", "methods_and_checks": ["DFT, in supercells of 120 to 224 sites, with the screened hybrid HSE06, r²SCAN with 1/ε∞ of exact exchange (DD-r²SCAN), the middle-range hybrid HISS and plain r²SCAN. Each has its own band edges and its own curves, along the line between the two charges' minima. A small v is a vacancy. These missed their lab check: half of 16 in HSE06 were 0.12 to 2.3 eV where the measured activation energy is under 0.09, so a high one doesn't show that the real capture is slow."], "members": [{"member": "Mn_Zn in wurtzite ZnO", "note": "HSE06's, DD-r²SCAN's and HISS's rest on an extended curve."}, {"member": "Mn_Ga in crystalline InGaZnO₄, with Ga and Zn ordered in rows", "note": "DD-r²SCAN's and HISS's rest on an extended curve."}, {"member": "Mn_Ga in wurtzite GaN", "note": "HSE06's, DD-r²SCAN's and r²SCAN's rest on an extended curve."}, {"member": "Mn_La in hexagonal La₂O₃", "note": "+1 is never the stable charge. Its own record has further notes. HSE06's, DD-r²SCAN's, HISS's and r²SCAN's rest on an extended curve."}, {"member": "Mn_Zr in monoclinic ZrO₂", "note": "Its own record has further notes. HSE06's is not found, as the level stops moving."}, {"member": "Mn_Al in wurtzite AlN", "note": "HSE06's is over 2.5."}, {"member": "Mn_Y in bixbyite Y₂O₃", "note": "It lies on site 1 of Y's 2 kinds (6 O at a mean 2.28 Å in the crystal). Its own record has further notes. HSE06's rests on an extended curve. In HSE06 Mn_Y(+1) changes its electronic state on the way to the conduction band, probably as its remaining hole hops to the carrier's atom."}, {"member": "Mn_Hf in monoclinic HfO₂", "note": "Its own record has further notes. HSE06's is over 2.5."}, {"member": "Mn_B in cubic BN", "note": "HSE06's is over 2.5."}, {"member": "Mn_Mg in rock-salt MgO", "note": "Its own record has further notes. HSE06's and r²SCAN's rest on an extended curve."}, {"member": "Mn_Hf in hafnon, HfSiO₄", "note": "Its own record has further notes. HSE06's is over 2.5."}]}, {"quantity": "the classical barrier to capturing a hole, in eV, where the level is in the gap and the curves give one under 2.5", "methods_and_checks": ["DFT, in supercells of 120 to 224 sites, with the screened hybrid HSE06, r²SCAN with 1/ε∞ of exact exchange (DD-r²SCAN), the middle-range hybrid HISS and plain r²SCAN. Each has its own band edges and its own curves, along the line between the two charges' minima. A small v is a vacancy. These missed their lab check: half of 16 in HSE06 were 0.12 to 2.3 eV where the measured activation energy is under 0.09, so a high one doesn't show that the real capture is slow."], "members": [{"member": "Mn_Zn in wurtzite ZnO"}, {"member": "Mn_Ga in crystalline InGaZnO₄, with Ga and Zn ordered in rows"}, {"member": "Mn_Ga in wurtzite GaN", "HSE06": 0.02, "DD-r²SCAN": 0.0, "HISS": 0.02, "r²SCAN": 0.02}, {"member": "Mn_La in hexagonal La₂O₃", "note": "+1 is never the stable charge. Its own record has further notes. HSE06's, DD-r²SCAN's and HISS's rest on an extended curve.", "HSE06": 0.0, "DD-r²SCAN": 0.02, "HISS": 0.0, "r²SCAN": 0.0}, {"member": "Mn_Zr in monoclinic ZrO₂", "note": "Its own record has further notes.", "HSE06": 0.08, "DD-r²SCAN": 0.0}, {"member": "Mn_Al in wurtzite AlN", "HSE06": 0.0, "DD-r²SCAN": 0.02, "HISS": 0.0, "r²SCAN": 0.01}, {"member": "Mn_Y in bixbyite Y₂O₃", "note": "It lies on site 1 of Y's 2 kinds (6 O at a mean 2.28 Å in the crystal). Its own record has further notes. DD-r²SCAN's rests on an extended curve.", "DD-r²SCAN": 0.03}, {"member": "Mn_Hf in monoclinic HfO₂", "note": "Its own record has further notes. DD-r²SCAN's rests on an extended curve.", "DD-r²SCAN": 0.03, "HISS": 0.04}, {"member": "Mn_B in cubic BN", "HSE06": 0.0, "HISS": 0.0, "r²SCAN": 0.01}, {"member": "Mn_Mg in rock-salt MgO", "note": "Its own record has further notes.", "HSE06": 0.0, "DD-r²SCAN": 0.09, "HISS": 0.01, "r²SCAN": 0.0}, {"member": "Mn_Hf in hafnon, HfSiO₄", "note": "Its own record has further notes. DD-r²SCAN's and HISS's rest on an extended curve.", "DD-r²SCAN": 0.09}]}]}